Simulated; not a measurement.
{"material": "amorphous SiO₂/largely crystalline HfO₂ with an oxide layer of Pm", "family": "dipole layers between amorphous silica and largely crystalline hafnia", "design": {"dopant": "Pm", "codopant": null, "share": 50}, "added_cations_1e14_per_cm2": {"Pm": 7.26}, "method": "Learned potentials made this structure. NEP89 quenched the two films, and PET-MAD relaxed them, and then, with every mass set to 25 u, melted the middle of the stack at 5000 K, held it at 3200 K for 4.5 ps, cooled it to 1400 K in 9 ps and then to 100 K, and relaxed it. r²SCAN in our DFT code at 500 eV (PAW, Γ point, dipole correction) then relaxed it for up to 12 steps, towards 0.12 eV/Å. Atoms tagged 0 stayed where the potentials put them, and those tagged 2 moved as one body. The undoped stacks' and crystalline oxides' values were calculated beforehand in our DFT code, with the same PAW files. A threshold shift is the vacuum step of a blank, which is the same stack with a layer of HfO₂, less this stack's. The learned potential is poor for open 4f shells, so it melted La in place of Pm, and only the DFT relaxation tells the two apart. There Pm is trivalent, with its 4f electrons held in the core, so their levels are left out of the gap.", "check_against_measurements": "This method missed its check: for six elements, differences between mean shifts were 0.32 V off, where 0.25 was allowed and predicting no change gives 0.44. That supports a large change's direction, and not its size. The other quantities are unchecked. No measured shift was compared for Pm.", "limits": "There is no silicon channel, gate metal or fixed charge, and the layer was put at the interface by hand. The potentials have no explicit long-range electrostatics. PET-MAD's energies favour large dipoles more than r²SCAN's do, so it probably exaggerates differences between layers. The slab's free faces can set its gap. The melt's height is fixed by an assumed volume for each oxide, which the added thickness mostly repeats.", "note": "This is one small glass. Its step scatters from glass to glass by 0.6 to 1.2 V, depending on the layer, so only the mean of many is a prediction. A state's shares are as our DFT code divides it among the atoms, and another division would give other shares.", "caution": "Some of these results are doubtful; see the notes after them.", "zero_of_the_shifts": "The blank only adds HfO₂ to HfO₂, which should shift nothing, yet its vacuum step lies 0.26 ± 0.05 V from that of the stack with no layer, for an unknown cause. So the zero of these shifts is unsure by about that much, and those from the blank were mostly more negative than the measured ones.", "threshold_shift_of_all_cells_V": {"mean": -0.532, "standard_error": 0.08, "cells": 127, "mean_from_the_stack_with_no_layer": -0.267}, "r2SCAN": {"vacuum_step_hafnia_less_silica_eV": -1.192, "slab_gap_eV": 4.1, "highest_filled_state_shares": {"O": 0.94, "Si": 0.0, "Hf": 0.06, "Pm": 0.0}, "lowest_empty_state_shares": {"O": 0.59, "Si": 0.09, "Hf": 0.13, "Pm": 0.19}, "threshold_shift_V": -0.159, "largest_force_left_eV_per_angstrom": 0.526, "dopants": {"Pm": {"effective_coordination_number": 4.94, "oxygen_bond_angstrom": 2.348, "share_of_its_oxygens_on_Si": 0.51, "share_of_its_oxygens_on_Hf": 0.63}}, "Si_O_Si_bridges": 40, "oxygens_on_one_Si": 16, "O_O_bonds": 0}, "structure_from_the_learned_potentials": {"cell_angstrom": [10.5, 10.5, 29.0], "elements": "O O O O Si O O Si O Si O Si O O O O O Si Si O O Si Si Si O Si O O O Si O O O Si Si O O O Si O Si O O Si O Si O O Si O O O O O Si O O O O O O Si O Si Si O O O Si O O Si O O Hf O O O O O Hf O Hf Hf O O O Hf Hf O Hf Hf O O Hf Hf O O O O O O O O O Hf O O Hf Hf O O O O O O O Hf O O O Hf Hf Hf O Hf Hf O O O Hf O O O Hf O O O Hf O Hf O Hf O Pm O Pm O O O Pm O O Pm O O O O O Pm Pm Pm Pm O", "tags": "11101010110011101010101001111111010100000111000000000001100111001111000111221212221211212222211111112212122121221211212111211122221221122111212211111111111111111111", "positions_angstrom": [[2.709, 5.474, 11.435], [7.918, 8.139, 9.734], [10.202, 1.747, 12.088], [5.884, 2.443, 5.423], [7.228, 5.636, 12.783], [0.564, 1.267, 5.338], [7.402, 1.507, 13.76], [8.22, 1.629, 8.223], [8.989, 5.916, 9.039], [3.919, 5.224, 10.3], [4.979, 0.571, 7.189], [3.121, 4.092, 7.606], [4.074, 1.602, 12.037], [0.49, 9.283, 9.729], [1.731, 7.883, 12.108], [8.508, 2.124, 5.184], [2.02, 10.308, 17.589], [9.2, 8.319, 5.8], [1.529, 8.381, 8.936], [8.0, 7.351, 5.194], [5.51, 1.083, 9.746], [5.835, 0.018, 8.442], [8.156, 0.17, 14.335], [1.862, 1.843, 8.7], [3.276, 1.653, 5.554], [4.39, 7.862, 8.951], [8.552, 1.838, 9.803], [3.211, 4.944, 8.925], [10.35, 6.252, 11.387], [1.472, 6.622, 11.177], [9.944, 3.898, 10.531], [1.498, 6.858, 9.568], [7.012, 6.582, 7.471], [9.25, 5.333, 10.511], [3.934, 6.487, 6.093], [3.103, 8.783, 9.393], [9.583, 1.3, 7.42], [5.411, 6.386, 5.399], [4.66, 1.943, 6.373], [0.157, 7.94, 5.151], [6.974, 6.236, 5.87], [4.698, 3.825, 10.759], [3.147, 1.961, 9.626], [9.931, 2.279, 10.605], [1.915, 0.639, 7.609], [9.534, 1.0, 5.816], [1.792, 3.168, 7.738], [2.84, 7.321, 5.234], [8.152, 7.243, 8.432], [7.395, 0.229, 8.035], [2.162, 9.77, 5.348], [4.149, 7.168, 7.535], [7.429, 4.682, 5.552], [3.195, 5.057, 6.318], [1.643, 8.293, 5.731], [7.244, 4.156, 13.487], [4.675, 6.675, 10.079], [9.048, 9.944, 5.549], [7.467, 2.858, 7.465], [7.835, 5.357, 11.304], [5.676, 6.137, 13.001], [6.962, 2.902, 14.465], [4.41, 3.12, 7.462], [1.981, 0.748, 5.963], [4.449, 2.086, 10.558], [0.627, 1.737, 9.677], [5.545, 8.989, 8.828], [1.99, 3.965, 14.396], [7.337, 3.072, 5.857], [9.196, 7.953, 7.403], [1.437, 8.235, 7.328], [2.05, 1.456, 17.351], [9.651, 4.099, 17.639], [2.171, 1.878, 18.894], [2.207, 0.397, 23.421], [0.455, 6.796, 23.845], [4.42, 5.267, 15.827], [2.211, 9.644, 21.837], [8.891, 1.817, 18.747], [5.708, 9.651, 21.833], [9.206, 0.399, 23.419], [5.708, 7.124, 22.034], [9.222, 2.259, 16.902], [5.707, 0.401, 23.418], [3.741, 5.562, 19.924], [5.757, 6.927, 18.734], [5.707, 1.874, 22.028], [4.839, 7.106, 16.806], [7.458, 8.238, 22.317], [7.458, 4.356, 23.79], [5.707, 5.651, 23.422], [0.459, 2.984, 22.319], [3.959, 4.355, 23.794], [1.091, 8.456, 19.88], [8.916, 10.334, 19.719], [5.609, 9.204, 19.56], [7.224, 3.121, 20.238], [3.836, 8.374, 20.22], [0.286, 0.438, 20.118], [5.654, 4.016, 18.294], [0.458, 4.354, 23.79], [9.208, 7.119, 22.024], [0.419, 3.3, 20.261], [7.461, 6.798, 23.844], [7.908, 5.516, 19.516], [7.458, 2.988, 22.316], [2.208, 7.117, 22.031], [2.836, 4.0, 17.67], [3.956, 8.236, 22.321], [9.075, 3.841, 19.619], [7.458, 9.606, 23.792], [0.456, 9.603, 23.788], [10.282, 7.154, 16.531], [2.208, 1.867, 22.029], [1.162, 5.54, 19.05], [4.266, 0.356, 19.708], [3.955, 6.797, 23.849], [5.808, 5.202, 19.83], [9.209, 1.87, 22.029], [6.745, 7.068, 16.083], [7.568, 8.52, 20.094], [2.444, 7.046, 19.382], [3.957, 2.987, 22.319], [6.357, 7.971, 14.148], [9.261, 9.45, 17.982], [2.309, 3.894, 19.656], [2.207, 5.647, 23.422], [5.707, 4.402, 21.835], [3.957, 1.547, 23.845], [3.959, 9.605, 23.794], [4.539, 3.431, 16.748], [7.456, 1.548, 23.842], [9.205, 9.647, 21.834], [6.907, 0.378, 19.631], [5.612, 1.893, 19.393], [9.208, 4.396, 21.833], [0.457, 1.545, 23.848], [5.488, 1.663, 17.424], [2.092, 10.334, 19.828], [3.194, 1.827, 16.263], [9.207, 5.65, 23.416], [5.474, 9.124, 12.806], [0.458, 8.233, 22.316], [2.21, 4.396, 21.838], [1.138, 1.831, 13.944], [7.785, 3.078, 15.826], [4.001, 4.469, 13.548], [2.797, 7.164, 17.434], [9.31, 0.684, 15.412], [7.02, 9.758, 15.083], [8.211, 7.198, 17.935], [5.205, 9.125, 17.587], [4.118, 3.044, 20.266], [1.197, 5.294, 16.614], [5.352, 2.849, 14.818], [8.928, 9.757, 13.279], [0.708, 1.952, 16.55], [2.354, 10.478, 14.166], [8.002, 6.93, 13.379], [3.447, 9.632, 12.27], [4.719, 0.005, 15.819], [9.427, 8.754, 11.304], [0.33, 9.228, 16.27], [4.519, 8.174, 15.13]]}, "structure_after_r2SCAN": {"cell_angstrom": [10.5, 10.5, 29.0], "elements": "O O O O Si O O Si O Si O Si O O O O O Si Si O O Si Si Si O Si O O O Si O O O Si Si O O O Si O Si O O Si O Si O O Si O O O O O Si O O O O O O Si O Si Si O O O Si O O Si O O Hf O O O O O Hf O Hf Hf O O O Hf Hf O Hf Hf O O Hf Hf O O O O O O O O O Hf O O Hf Hf O O O O O O O Hf O O O Hf Hf Hf O Hf Hf O O O Hf O O O Hf O O O Hf O Hf O Hf O Pm O Pm O O O Pm O O Pm O O O O O Pm Pm Pm Pm O", "tags": "11101010110011101010101001111111010100000111000000000001100111001111000111221212221211212222211111112212122121221211212111211122221221122111212211111111111111111111", "positions_angstrom": [[2.783, 5.447, 11.378], [7.852, 8.06, 9.748], [10.291, 1.997, 12.067], [5.884, 2.443, 5.423], [7.34, 5.606, 12.426], [0.564, 1.267, 5.338], [7.453, 1.657, 13.264], [8.22, 1.629, 8.223], [9.11, 5.959, 8.913], [4.018, 5.175, 10.271], [4.979, 0.571, 7.189], [3.121, 4.092, 7.606], [3.762, 1.502, 11.965], [0.528, 9.169, 9.782], [1.628, 7.729, 12.059], [8.508, 2.124, 5.184], [2.17, 10.133, 16.927], [9.2, 8.319, 5.8], [1.533, 8.297, 8.934], [8.0, 7.351, 5.194], [5.472, 1.04, 9.784], [5.835, 0.018, 8.442], [7.959, 0.23, 13.855], [1.862, 1.843, 8.7], [3.276, 1.653, 5.554], [4.447, 7.824, 8.956], [8.576, 1.822, 9.804], [3.256, 4.907, 8.934], [10.395, 6.001, 11.314], [1.468, 6.473, 11.103], [10.16, 3.813, 10.041], [1.499, 6.751, 9.504], [7.012, 6.582, 7.471], [9.364, 5.174, 10.277], [3.934, 6.487, 6.093], [3.113, 8.678, 9.437], [9.583, 1.3, 7.42], [5.411, 6.386, 5.399], [4.66, 1.943, 6.373], [0.157, 7.94, 5.151], [6.974, 6.236, 5.87], [4.718, 3.753, 10.821], [3.176, 2.043, 9.55], [10.004, 2.256, 10.525], [1.915, 0.639, 7.609], [9.534, 1.0, 5.816], [1.792, 3.168, 7.738], [2.84, 7.321, 5.234], [8.152, 7.243, 8.432], [7.395, 0.229, 8.035], [2.162, 9.77, 5.348], [4.149, 7.168, 7.535], [7.429, 4.682, 5.552], [3.195, 5.057, 6.318], [1.643, 8.293, 5.731], [7.505, 4.318, 13.393], [4.785, 6.598, 10.01], [9.048, 9.944, 5.549], [7.467, 2.858, 7.465], [7.93, 5.043, 11.018], [5.787, 6.079, 12.57], [6.987, 2.964, 14.086], [4.41, 3.12, 7.462], [1.981, 0.748, 5.963], [4.393, 2.03, 10.57], [0.693, 1.505, 9.716], [5.548, 8.983, 8.78], [2.094, 4.076, 14.159], [7.337, 3.072, 5.857], [9.196, 7.953, 7.403], [1.437, 8.235, 7.328], [2.085, 1.28, 16.696], [9.893, 3.935, 16.984], [2.245, 1.736, 18.218], [2.342, 0.25, 22.812], [0.589, 6.648, 23.236], [4.691, 5.204, 15.433], [2.345, 9.496, 21.228], [9.021, 1.701, 18.147], [5.842, 9.504, 21.224], [9.341, 0.251, 22.81], [5.842, 6.977, 21.425], [9.282, 2.136, 16.31], [5.842, 0.254, 22.808], [3.911, 5.403, 19.313], [5.948, 6.805, 18.137], [5.842, 1.727, 21.418], [5.006, 7.05, 16.278], [7.593, 8.09, 21.708], [7.592, 4.208, 23.181], [5.842, 5.503, 22.813], [0.593, 2.836, 21.71], [4.093, 4.207, 23.184], [1.24, 8.309, 19.302], [9.033, 10.21, 19.131], [5.734, 9.072, 18.991], [7.37, 3.026, 19.631], [3.987, 8.202, 19.633], [0.414, 0.299, 19.514], [5.736, 3.808, 17.77], [0.592, 4.206, 23.181], [9.342, 6.972, 21.415], [0.548, 3.145, 19.66], [7.595, 6.65, 23.235], [8.094, 5.396, 18.79], [7.593, 2.84, 21.707], [2.342, 6.969, 21.422], [2.894, 3.916, 17.07], [4.091, 8.088, 21.712], [9.233, 3.732, 18.989], [7.592, 9.458, 23.183], [0.59, 9.456, 23.178], [10.343, 7.126, 15.946], [2.342, 1.719, 21.42], [1.254, 5.419, 18.526], [4.369, 0.208, 19.164], [4.09, 6.649, 23.24], [5.991, 5.068, 19.223], [9.343, 1.722, 21.42], [6.886, 7.214, 15.484], [7.713, 8.394, 19.483], [2.582, 6.882, 18.809], [4.091, 2.84, 21.71], [6.322, 8.08, 13.511], [9.382, 9.319, 17.424], [2.42, 3.743, 19.039], [2.342, 5.5, 22.813], [5.841, 4.255, 21.226], [4.091, 1.399, 23.236], [4.093, 9.457, 23.185], [4.585, 3.301, 16.225], [7.591, 1.401, 23.233], [9.34, 9.5, 21.225], [7.018, 0.255, 19.0], [5.701, 1.756, 18.809], [9.343, 4.249, 21.224], [0.592, 1.397, 23.239], [5.39, 1.484, 16.862], [2.208, 10.179, 19.23], [3.198, 1.75, 15.595], [9.342, 5.502, 22.807], [5.247, 8.96, 12.138], [0.593, 8.085, 21.707], [2.344, 4.248, 21.228], [1.587, 1.914, 13.485], [7.657, 2.915, 15.526], [4.097, 4.69, 13.346], [2.93, 6.984, 16.871], [9.09, 0.458, 15.001], [6.643, 9.959, 14.443], [8.353, 7.172, 17.301], [5.192, 9.014, 17.071], [4.189, 2.86, 19.673], [1.233, 5.302, 16.124], [5.353, 2.951, 14.225], [8.565, 9.734, 12.761], [0.726, 1.61, 15.85], [2.19, 10.241, 13.894], [8.062, 7.017, 12.773], [3.174, 9.496, 11.99], [4.542, -0.19, 15.413], [9.417, 8.445, 11.244], [0.363, 9.242, 15.652], [4.542, 8.05, 14.548]]}, "notes_on_the_results": {"known_limit": "Where our DFT code holds a lanthanide's 4f shell in the core, it uses pslibrary's PAW files with an added f projector. That projector was set by agreement with VASP, so a repeat in VASP isn't wholly independent. "}, "run_times": ["melt and quench of 2 cells with the learned potential PET-MAD, 64 runs (164 atoms): 2,072 to 5,028 s each on 4 vCPUs (AMD EPYC, Intel Xeon).", "r²SCAN relaxation in our DFT code, 128 runs (164 atoms): 156 to 1,005 s each on 16 vCPUs (AMD EPYC, Intel Xeon).", "HSE06 single point in our DFT code, 4 runs (164 atoms): 430 to 716 s each on 16 vCPUs (AMD EPYC, Intel Xeon)."]}